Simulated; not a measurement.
{"formula": "LaNi4Ir", "space_group": "Cmmm", "property": "magnetic moments under pressure", "method": {"name": "r²SCAN, from cells of slightly less and more volume with the shape and atoms relaxed, at 0 K", "program": "dft", "known_error": "In our tests of r²SCAN on three strongly magnetic metals, the net moment's fall with pressure was within 12% of the measured one in two of them, but three times too small in YFe₂, and in 29 crystals whose d ln m/d ln V was 1 or more, another meta-GGA found no magnetic order in half, and typically differed by a factor of two in the rest."}, "notes": ["The values leave out spin–orbit coupling."], "caution": "The crystal's structure or ground state is in some doubt; see the notes after the results.", "structure": {"cell": {"a": 4.965, "b": 8.919, "c": 3.986}, "sites": [["La", "2a", 0, 0, 0], ["Ni", "4f", 0.25, 0.25, 0.5], ["Ni", "4i", 0, 0.3251, 0], ["Ir", "2c", 0.5, 0, 0.5]], "relaxed_in": "r²SCAN", "starting_structure": "a guess, made by putting other elements into another crystal's structure, and relaxing or resizing it with learned potentials"}, "values": {"log_moment_slope_with_log_volume": 3.6, "hydrostatic_bulk_modulus_GPa": 158}, "ground_state": {"method": "r²SCAN", "program": "dft", "energy_above_hull_meV_per_atom": 3, "magnetic_order": "ferromagnetic"}, "notes_on_the_results": {"notes": ["With 2% less and more volume (steps of 0.02 in ln V), and the shape and atoms relaxed, in the same magnetic order, the pressure changes by +3.32 and −2.99 GPa, which is a bulk modulus of 158 GPa. Each 1% of volume changes a by 0.45%, b by 0.23% and c by 0.31%.", "The integral of the spin density's size, which is 0.39 μB per atom, changes by −7.28% when squeezed and by +7.12% when stretched, so d ln m/d ln V is 3.60. The net moment changes by −0.114 and +0.111 μB per formula unit.", "The remaining notes are on the crystal's structure and ground state.", "DFT often gives a metal weak moments that the real one lacks, so this one's may not be real."]}, "run_times": {"this_property": ["r²SCAN relaxation in a fixed cell, 6 runs (6 atoms, 960 k-points, spin-polarised): from 16 s (1 step) to 26 s (3 steps) on 16 vCPUs (AMD EPYC), summing to 2.1 min."]}}